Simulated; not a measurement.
{"formula": "Cu3NbS4", "space_group": "P-43m", "property": "relaxed structure and ground state", "method": {"name": "PBE0", "program": "dft", "in_general": "The crystal is relaxed with density functional theory in a plane-wave PAW code, using PBE0, a hybrid functional with a quarter of exact exchange, with spin. DFT starts from a learned potential's guess (PET-MAD or PET-OMat) where that lies near the starting structure, and from the starting structure too where the guess goes far. A few collinear magnetic orders are tried wherever a moment survives, and the relaxation keeps the starting symmetry unless such an order lowers it. All this is at 0 K, for perfectly ordered crystals, without zero-point energy, spin–orbit coupling, a Hubbard U or long-range dispersion forces. Here r²SCAN relaxes each crystal first and searches its magnetic orders. PBE0 then relaxes it again on a coarser k-mesh, and its energy is corrected to the usual mesh by the change that r²SCAN shows between the two. In HSE06, where we tested it, that leaves an error of about 2 meV per atom in an insulator, and up to 20 in a metal. Where both functionals give a crystal no moments and a gap of over 0.15 eV, and r²SCAN shows that the coarser mesh displaces its structure, that is corrected in the same way.", "caveats": ["Here k is in the reciprocal axes of the conventional cell. PBE0 is meant for wide gaps. In our tests, those that it put under 5 eV were 0.5 eV too wide on average, though ZnO's and AgCl's were a little too narrow."]}, "values": {"volume_Å3_per_atom": 21.5, "density_g_per_cm3": 3.98, "formation_energy_eV_per_atom": -0.759, "band_gap_eV": 3.4, "least_direct_gap_eV": 3.89, "magnetic_order": "none"}, "structure": {"cell": {"a": 5.561}, "sites": [["Cu", "3c", 0, 0.5, 0.5], ["Nb", "1b", 0.5, 0.5, 0.5], ["S", "4e", 0.2618, 0.2618, 0.2618]], "relaxed_in": "PBE0", "starting_structure": "a measured one from the Crystallography Open Database", "before_relaxation": {"space_group": "P-43m", "cell": {"a": 5.5}, "sites": [["Cu", "3c", 0, 0.5, 0.5], ["Nb", "1b", 0.5, 0.5, 0.5], ["S", "4e", 0.2574, 0.2574, 0.2574]]}}, "measured": ["Measured at 294 K: a = 5.500 Å (Kars et al., Acta Crystallographica E, 2005; COD 2206580). The relaxed volume is 3.4% larger. In the measured cell, the relaxed fractional coordinates put every atom within 0.05 Å of its measured place."], "notes_on_the_results": {"notes": ["Relaxed Cu₃NbS₄: space group P-43m, 8 atoms in the primitive cell, 21.50 Å³ per atom, 3.98 g/cm³", "Neighbours: Cu has 4 S at 2.37 Å and 2 Nb at 2.78 Å [CuS₄ tetrahedron, angles 104 to 112°]. Nb has 4 S at 2.29 Å and 6 Cu at 2.78 Å [NbS₄ tetrahedron]. S has 1 Nb at 2.29 Å and 3 Cu at 2.37 Å. The shortest Cu–Cu distance is 3.93 Å.", "Formation energy: −0.759 eV per atom, from fcc Cu (space group Fm-3m), bcc Nb (space group Im-3m) and orthorhombic S₈ (space group Fddd).", "Magnetism: no moments.", "r²SCAN had relaxed the crystal to 20.63 Å³ per atom.", "Band gap (PBE0): 3.40 eV, indirect, from R to X. The least direct gap is 3.89 eV, at a point near k = (0.5, 0.5, 0.28). On this structure r²SCAN's gap is 1.85 eV, and its least direct gap is 2.29 eV. Here k is in the reciprocal axes of the conventional cell. PBE0 is meant for wide gaps. In our tests, those that it put under 5 eV were 0.5 eV too wide on average, though ZnO's and AgCl's were a little too narrow."]}, "run_times": {"this_calculation": ["r²SCAN single point, 4 runs (8 atoms): from 4 s (32 k-points) to 10 s (54 k-points, spin-polarised) on 4 vCPUs (AMD EPYC), summing to 29 s.", "r²SCAN relaxation (8 atoms, 54 k-points, 5 steps): 9 s on 4 vCPUs (AMD EPYC).", "PBE0 relaxation (8 atoms, 32 k-points, 4 steps): 36 s on 16 vCPUs (AMD EPYC).", "r²SCAN single point with band energies, 3 runs (8 atoms, 54 k-points): from 7 s (bands at 14 k-points) to 8 s (bands at 33 k-points) on 4 vCPUs (AMD EPYC), summing to 23 s.", "PBE0 single point with band energies (8 atoms, 54 k-points, bands at 4 k-points): 14 s on 16 vCPUs (AMD EPYC).", "Together these used 17 vCPU-minutes."]}}